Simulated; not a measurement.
{"formula": "Rb2AlH2F3", "space_group": "Cmmm", "property": "electric field gradients and quadrupole couplings", "method": {"name": "r²SCAN", "program": "dft", "known_error": "In our tests on 74 crystals, 83 quadrupole couplings of various elements lay typically 10% from the measured ones, and within 25% four times in five, though small ones can be far off."}, "notes": ["The gradients are for atoms at rest. Vzz is the tensor's principal value of largest size. A coupling is the size of eQVzz/h, for the isotope's tabulated quadrupole moment Q (Stone, IAEA, INDC(NDS)-0833, 2021). A site's number counts its element's sites in the structure's order.", "Our tests had no ²H.", "The remaining notes are on the crystal's structure and ground state.", "The gap in r²SCAN is typically 20 to 30% too narrow, by our tests."], "caution": "Some of these results are doubtful; see the notes after them.", "structure": {"cell": {"a": 8.458, "b": 8.938, "c": 3.818}, "sites": [["Rb", "4e", 0.25, 0.25, 0], ["Al", "2c", 0.5, 0, 0.5], ["H", "4h", 0.2994, 0, 0.5], ["F", "2b", 0.5, 0, 0], ["F", "4j", 0, 0.2963, 0.5]], "relaxed_in": "r²SCAN", "starting_structure": "a calculated one, made by putting other elements into a structure from the Materials Project or the Crystallography Open Database and relaxing it with the learned potential PET-OMat"}, "values": {"sites": {"Rb": {"Vzz_1e21_V_per_m2": 5.51, "asymmetry": 0.55, "isotope": "87Rb", "quadrupole_coupling_size_MHz": 17.8, "highest_NQR_line_MHz": 9.34}, "Al": {"Vzz_1e21_V_per_m2": -4.21, "asymmetry": 0.92, "Vzz_axis": "along a (towards a neighbouring H)", "isotope": "27Al", "quadrupole_coupling_size_MHz": 14.9, "highest_NQR_line_MHz": 4.0}, "H": {"Vzz_1e21_V_per_m2": 0.65, "asymmetry": 0.04, "isotope": "2H", "quadrupole_coupling_size_MHz": 0.045, "highest_NQR_line_MHz": 0.034}, "F1": {"Vzz_1e21_V_per_m2": 9.79, "asymmetry": 0.0}, "F2": {"Vzz_1e21_V_per_m2": 5.53, "asymmetry": 0.11}}}, "ground_state": {"method": "r²SCAN", "program": "dft", "energy_above_hull_meV_per_atom": 27, "magnetic_order": "none"}, "notes_on_the_results": {"notes": ["By Löwdin's projections, Al's p orbital along the axis of Vzz holds 0.76 electrons, and the two across it 0.35 each on average. These counts move charge from anions to cations, so they compare only between sites with like neighbours, and to about 0.03 electron. In our tests such counts followed large changes of a gradient, but not always those of about 10%.", "Where the asymmetry is near 1, Vzz's sign and axis say little."]}, "run_times": {"this_property": ["r²SCAN single point with electric field gradients (8 atoms, 252 k-points): 16 s on 4 vCPUs (Intel Xeon).", "r²SCAN single point (8 atoms, 252 k-points): 17 s on 4 vCPUs (Intel Xeon).", "Together these used 2.2 vCPU-minutes."]}}